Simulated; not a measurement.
{"formula": "ScNiZn4", "space_group": "Pmma", "property": "orbital make-up of the electronic states", "method": {"name": "r²SCAN, with Löwdin's projections of the states", "program": "our DFT code", "known_error": "In our tests on 61 crystals, our DFT code and VASP agreed within 0.05 eV on a centre and 1 point on a share nine times in ten, but another choice of orbitals often changes a share by 10 to 60% of itself, and typically moves a centre by 0.1 eV, or by 0.3 for an early metal's d and 0.7 for a metal's p."}, "notes": ["Our DFT code projects the states on free atoms' orbitals, made orthogonal by Löwdin's method, and our own script averages over energy, so counts and shares are approximate.", "A shell's centre is the mean energy of the middle 80% of its filled states, over all its element's atoms, and its marks are the means around their 10% and 90% points. Its count includes its share of the bonds, so a formally empty shell has one too.", "In our tests against measurement (in arXiv:1505.05245 and arXiv:2007.11150), r²SCAN put the d states of Zn and Cd 1.6 to 3.2 eV too high.", "Energies are from the Fermi level, and states are counted down to −12 eV, or −17 for Sc 3d and Zn 3d. A shell may have gaps between its marks, so its centre is a mean and needn't be a level. Weight in a distant band can pull a mark far out, and the centre too.", "Densities of states are of both spins, and are converged to about 5%, except beside narrow peaks and in dips. Those at the Fermi level are averaged over about 0.1 eV, so beside a steep edge they take in its tail.", "The d shell of Sc is wide enough to take in part of the neighbours' states, so its weight in the filled states and at the Fermi level can be too high."], "caution": "Some of these results are doubtful; see the notes after them.", "values": {"filled_shells": {"Sc 3d": {"electrons_per_atom": 2.2, "centre_eV": -1.77, "lower_mark_eV": -5.3, "upper_mark_eV": -0.3}, "Ni 3d": {"electrons_per_atom": 9.0, "centre_eV": -2.07, "lower_mark_eV": -3.2, "upper_mark_eV": -1.2}, "Zn 3d": {"electrons_per_atom": 10.0, "centre_eV": -7.43, "lower_mark_eV": -8.0, "upper_mark_eV": -6.9}}, "states_at_the_fermi_level_per_eV_per_atom": 0.41, "mean_states_per_eV_per_atom_in_ranges_from_the_fermi_level": {"−1.5 to 0 eV": 0.49, "−0.3 to 0 eV": 0.42, "0 to 0.3 eV": 0.48, "0 to 1.5 eV": 0.35}, "shares_at_the_fermi_level_percent": {"Sc 3d": 34, "Ni 3d": 17, "Zn 3d": 1, "the rest": 47}, "states_at_the_fermi_level_per_eV_per_atom_of_its_element": {"Sc 3d": 0.83, "Ni 3d": 0.42, "Zn 3d": 0.009}}, "structure": {"cell": {"a": 7.005, "b": 3.975, "c": 6.46}, "sites": [["Sc", "2e", 0.25, 0, 0.3873], ["Ni", "2e", 0.25, 0, 0.7698], ["Zn", "2a", 0, 0, 0], ["Zn", "2f", 0.25, 0.5, 0.0469], ["Zn", "4j", 0.057, 0.5, 0.6879]], "relaxed_in": "r²SCAN", "starting_structure": "a calculated one from the Alexandria database"}, "ground_state": {"method": "r²SCAN", "program": "our DFT code", "energy_above_hull_meV_per_atom": 39, "magnetic_order": "none"}, "notes_on_the_results": {"notes": ["Within 1.5 eV of the Fermi level the density of states, per eV and atom and averaged over about 0.1 eV, is highest (0.70) at the lower end of that range. Within 1.5 eV of the Fermi level it is lowest (0.20) at +1.20 eV.", "The rest of the states lies in shells that aren't named, such as most elements' outer s, or in no orbital, as between the atoms. At the Fermi level it is so large that the named shells are a poor description. Most metals' empty p shells aren't projected on, so their neighbours' counts and shares take in part of that weight.", "The remaining notes are on the crystal's structure and ground state.", "The crystal lies 39 meV per atom above another structure of this formula, one from our own calculations in space group P-62m."]}, "run_times": {"this_property": ["Our DFT code, r²SCAN single point with density of states (12 atoms, 270 k-points, 1,700-point k-mesh for the density of states): 38 s on 16 vCPUs (AMD EPYC)."]}}